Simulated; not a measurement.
{"material": "amorphous Sn₅₁Ga₃₈Zn₁₁ oxide", "family": "amorphous oxide semiconductors", "design": {"base": "Sn", "second": "Zn", "second_percent": 11, "third": "Ga", "third_percent": 38, "fourth": null, "fourth_percent": 0}, "nominal_atomic_percent": {"Ga": 14.07, "O": 62.96, "Sn": 18.89, "Zn": 4.07}, "method": "One cell of this glass, which learned potentials quenched from the melt and DFT then relaxed. One cell's values scatter about the glass's. Springs kept the hot anions from pairing. So fast a quench leaves more disorder than a real glass has, and the composition may really crystallise or unmix. VASP then calculated the cells in r²SCAN+rVV10 at one k-point, without spin. A cell counts as relaxed if no force is over 0.15 eV/Å. A learned potential proposes how the ions follow a strain or a field, and directions in which it slides are pinned. That can leave one cell's modulus a fifth too high. The moduli are Voigt's averages, an upper bound. Neighbours are counted within 1.32 times the cation's usual distance to its three nearest anions, and their means are over the cations. The mean bond length averages each kind of bond's median. The formation energy is from the elements' crystals and molecules, whose runs had their own cutoff and k-meshes, with no correction. The electrons' responses are plain r²SCAN's. ε∞ is from our DFT code, by perturbation theory on a 3×3×3 mesh, with the cells as VASP had relaxed them. The ions' part of κ is VASP's, with Born charges from a finite field at one k-point. The spectrum is VASP's, of independent electrons on a 3×3×3 mesh, with the empty bands raised by HSE06's shift. Tauc's line is fitted where α is 30,000 to 200,000 per cm, and no gap is given where it ends well below the cells' lowest transitions. The index is at 633 nm, from our DFT code's ε∞, with that spectrum's dispersion.", "check_against_measurements": {"summary": "Against measurements on dense films and bulk glasses of oxides and oxynitrides, this method's mean error, and its root-mean-square error in a change, were: density 1% low and 5% (45 cases); Young's modulus 18% low and 21% (29 cases); index 1% high and 3% (34 cases); dielectric constant κ 3% low and 37% (76 cases); Tauc gap 13% low and 23% (31 cases, and 1 with no value). Over amorphous materials of all sorts, they were 1% high and 2% for 50 bond lengths, and 1% high and 13% for 53 coordination numbers. No formation energy or thermal conductivity was compared. Those cases had ε∞ from VASP's finite field at one k-point, so the index and κ with our DFT code's ε∞ haven't been compared with measurements.", "properties": {"density": {"bar": "met", "least_change_taken_as_resolved": "12%"}, "Young's modulus": {"bar": "missed, with an error in a change of 21% (23% among films), against a bar of 11% and 64% for predicting no change", "least_change_taken_as_resolved": "26%"}, "refractive index": {"bar": "missed, with an error in a change of 4.1% among films, against a bar of 3.5% and 19% for predicting no change", "least_change_taken_as_resolved": "7%"}, "dielectric constant κ": {"bar": "missed, with an error in a change of 37% (45% among films), against a bar of 15% and 90% for predicting no change", "least_change_taken_as_resolved": "57%"}, "mean bond length": {"bar": "missed, with an error in a change of 2.7% among films, against a bar of 2% and 22% for predicting no change", "least_change_taken_as_resolved": "4%"}, "mean coordination number": {"bar": "missed, with an error in a change of 13% (15% among films), against a bar of 10% and 69% for predicting no change", "least_change_taken_as_resolved": "17%"}}}, "atoms_in_the_cell": {"Ga": 14, "O": 63, "Sn": 19, "Zn": 4}, "density_g_per_cm3": 5.985, "youngs_modulus_gpa": 112.933, "mean_coordination": 5.351, "mean_bond_length_angstrom": 2.017, "formation_energy_ev_per_atom": -1.813, "static_dielectric_constant": 12.752, "refractive_index": 2.042, "bulk_modulus_gpa": 114.713, "shear_modulus_gpa": 42.268, "electronic_dielectric_constant": 3.994, "hse06_gap_between_levels_at_gamma_ev": 2.355, "failures": [], "structure_from_the_learned_potential": {"cubic_cell_side_angstrom": 10.791, "positions_angstrom": {"Ga": [[9.926, 7.098, 7.444], [8.392, 9.854, 6.764], [5.599, 3.482, 1.837], [7.818, 1.663, 5.352], [10.464, 9.708, 9.358], [7.434, 7.006, 5.377], [5.683, 6.396, 1.832], [2.893, 4.429, 0.135], [2.533, 3.545, 3.352], [5.666, 8.429, 7.524], [7.799, 7.527, 10.338], [1.2, 2.625, 6.073], [6.482, 5.386, 8.097], [2.149, 0.346, 3.971]], "O": [[3.775, 10.621, 4.965], [5.159, 6.68, 8.082], [9.665, 10.593, 7.822], [7.264, 10.449, 0.89], [10.575, 7.793, 8.975], [2.39, 0.559, 0.094], [4.09, 9.513, 7.615], [5.996, 1.372, 5.374], [5.749, 9.824, 3.375], [3.179, 7.748, 5.59], [7.676, 5.828, 9.514], [8.53, 9.107, 9.703], [9.041, 1.184, 2.854], [0.854, 0.119, 2.256], [9.767, 6.125, 4.648], [2.821, 4.807, 1.906], [4.703, 5.898, 0.246], [6.808, 7.637, 1.102], [7.213, 3.401, 0.536], [5.091, 0.779, 9.844], [8.534, 8.014, 6.643], [3.77, 9.324, 10.556], [3.453, 0.369, 2.432], [10.471, 0.714, 10.087], [1.645, 2.973, 10.431], [3.223, 4.306, 9.07], [6.026, 8.479, 9.47], [9.32, 6.647, 0.469], [0.661, 7.442, 6.371], [8.518, 10.7, 5.127], [2.532, 7.429, 0.781], [4.261, 2.848, 3.178], [9.247, 4.82, 2.159], [9.244, 8.882, 2.674], [4.448, 7.078, 3.067], [7.335, 5.529, 6.449], [0.58, 2.231, 7.756], [10.694, 3.557, 5.038], [2.53, 7.269, 8.826], [6.158, 1.677, 2.089], [7.85, 1.325, 9.686], [0.941, 2.835, 2.514], [0.582, 9.135, 0.199], [8.17, 3.185, 4.387], [9.786, 3.66, 9.35], [6.245, 4.919, 2.602], [3.629, 1.499, 7.861], [9.661, 2.648, 0.995], [0.492, 6.866, 2.158], [6.704, 10.177, 7.561], [2.306, 2.116, 4.734], [8.526, 2.363, 6.916], [2.505, 8.777, 3.128], [1.09, 5.355, 10.275], [5.973, 8.177, 5.709], [4.401, 3.089, 0.346], [0.666, 10.621, 4.928], [1.527, 9.922, 8.278], [2.079, 5.285, 4.194], [1.793, 4.313, 6.796], [7.519, 7.189, 3.585], [6.125, 3.617, 8.199], [10.16, 5.28, 7.25]], "Sn": [[6.877, 10.342, 9.679], [9.798, 3.173, 3.187], [0.654, 5.522, 5.576], [0.56, 7.153, 0.016], [4.177, 7.392, 9.897], [4.415, 8.659, 4.361], [2.459, 6.663, 2.707], [0.703, 1.661, 0.776], [2.255, 8.346, 7.201], [7.937, 1.525, 1.014], [8.788, 4.563, 0.1], [9.505, 1.735, 8.543], [4.615, 2.839, 9.067], [1.037, 4.055, 8.718], [3.201, 10.693, 9.107], [2.293, 9.565, 1.259], [9.351, 6.773, 2.793], [10.013, 10.398, 3.626], [5.053, 0.963, 3.65]], "Zn": [[7.232, 9.077, 2.371], [8.74, 4.2, 6.135], [4.248, 1.182, 0.848], [4.82, 0.463, 6.633]]}}, "structure_relaxed_by_dft": {"cubic_cell_side_angstrom": 10.769, "positions_angstrom": {"Ga": [[9.874, 7.073, 7.446], [8.357, 9.842, 6.745], [5.597, 3.48, 1.835], [7.801, 1.662, 5.329], [10.445, 9.69, 9.333], [7.415, 6.99, 5.351], [5.692, 6.383, 1.851], [2.905, 4.427, 0.139], [2.533, 3.537, 3.354], [5.644, 8.408, 7.509], [7.787, 7.521, 10.298], [1.204, 2.607, 6.066], [6.451, 5.365, 8.069], [2.146, 0.332, 3.973]], "O": [[3.771, 10.593, 4.971], [5.119, 6.655, 8.068], [9.648, 10.578, 7.789], [7.271, 10.424, 0.877], [10.554, 7.765, 8.968], [2.383, 0.562, 0.094], [4.06, 9.485, 7.611], [5.979, 1.388, 5.362], [5.74, 9.806, 3.371], [3.154, 7.725, 5.578], [7.67, 5.818, 9.471], [8.516, 9.102, 9.651], [9.034, 1.185, 2.838], [0.848, 0.121, 2.262], [9.732, 6.118, 4.63], [2.827, 4.802, 1.916], [4.709, 5.867, 0.251], [6.792, 7.632, 1.085], [7.195, 3.408, 0.522], [5.086, 0.775, 9.82], [8.486, 7.998, 6.64], [3.77, 9.306, 10.54], [3.449, 0.35, 2.428], [10.438, 0.713, 10.077], [1.659, 2.96, 10.404], [3.238, 4.308, 9.039], [6.02, 8.46, 9.446], [9.306, 6.649, 0.467], [0.638, 7.425, 6.363], [8.491, 10.671, 5.094], [2.544, 7.407, 0.79], [4.26, 2.834, 3.169], [9.23, 4.818, 2.145], [9.237, 8.862, 2.665], [4.439, 7.07, 3.068], [7.298, 5.508, 6.418], [0.597, 2.208, 7.755], [10.682, 3.544, 5.016], [2.51, 7.269, 8.831], [6.157, 1.662, 2.08], [7.832, 1.334, 9.655], [0.942, 2.833, 2.503], [0.59, 9.12, 0.21], [8.146, 3.187, 4.359], [9.779, 3.659, 9.324], [6.254, 4.903, 2.633], [3.609, 1.501, 7.846], [9.642, 2.652, 0.979], [0.497, 6.852, 2.161], [6.662, 10.183, 7.534], [2.312, 2.104, 4.722], [8.521, 2.355, 6.89], [2.485, 8.761, 3.141], [1.094, 5.337, 10.267], [5.946, 8.159, 5.692], [4.395, 3.076, 0.347], [0.653, 10.6, 4.941], [1.5, 9.903, 8.269], [2.071, 5.274, 4.202], [1.781, 4.308, 6.791], [7.487, 7.176, 3.552], [6.134, 3.583, 8.18], [10.114, 5.259, 7.227]], "Sn": [[6.858, 10.328, 9.654], [9.78, 3.179, 3.174], [0.635, 5.51, 5.573], [0.573, 7.139, 0.019], [4.174, 7.371, 9.89], [4.403, 8.643, 4.36], [2.454, 6.648, 2.719], [0.704, 1.66, 0.774], [2.232, 8.326, 7.19], [7.923, 1.529, 1.0], [8.775, 4.565, 0.085], [9.492, 1.735, 8.519], [4.616, 2.827, 9.052], [1.054, 4.036, 8.709], [3.179, 10.674, 9.09], [2.298, 9.547, 1.264], [9.329, 6.764, 2.773], [9.996, 10.38, 3.618], [5.045, 0.962, 3.646]], "Zn": [[7.218, 9.064, 2.369], [8.703, 4.19, 6.115], [4.252, 1.171, 0.851], [4.828, 0.466, 6.633]]}}, "run_times": ["r²SCAN response to a field in our DFT code, 4 runs (100 atoms): 27 to 32 s each on one H100."]}